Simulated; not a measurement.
{"formula": "Y2FeSi", "space_group": "Amm2", "property": "optical response and colour of a metal", "method": {"name": "r²SCAN", "program": "dft", "known_error": "In our tests on 21 metals, its reflectance near 633 nm missed the measured one by 4 percentage points in the median, but by 19 to 28 in copper, TiN and AuAl₂, and in an earlier test by 38 in VN."}, "notes": ["The spectrum is that of independent particles, without local fields or spin–orbit coupling. The free electrons' damping isn't calculated, but taken as 0.1 eV. The transitions between bands are smeared by 0.1 eV, and their lifetimes, which would smooth peaks and dips, are left out.", "A reflectance is a flat surface's at normal incidence, and the colour is that of its mirror reflection in daylight. They and ε are means over polarisations. The film is free-standing and has that mean ε, and the sunlight is AM1.5G. The sphere is far smaller than the wavelength, and a value for a range is a mean over photon energy. The dip is the lowest clear local minimum from 390 to 750 nm, and its place is only rough.", "These are the figures of the magnetic order that is given, and can change much with that order. The plasma energy and colour can be far off if the moments are false.", "The remaining notes are on the crystal's structure and ground state.", "r²SCAN puts the magnetic metals Cr, Fe and Co too low in energy beside many of their compounds, so one that has been made can seem unstable, most of all where that element is among its competing phases.", "r²SCAN can give a metal moments that are too large, or that the real one lacks, and can choose the wrong order."], "caution": "Some of these results are doubtful; see the notes after them.", "values": {"unscreened_plasma_energy_of_free_electrons_eV": null, "polarisation_of_plasmon_and_onset": "none, as they are those of the mean ε", "lowest_plasmon_eV": null, "interband_onset_eV": null, "reflectance_percent": {"450 nm": 47, "550 nm": 50, "633 nm": 47, "650 nm": 47}, "permittivity_at_633_nm": {"ε1": 3.1, "ε2": 16}, "dip_in_reflectance": {"wavelength_nm": 670, "reflectance_percent": 46}, "interband_ε2": {"0.5 eV": 39, "0.75 eV": 47, "1 eV": 46, "1.25 eV": 27, "1.5 eV": 21, "2 eV": 16, "3 eV": 10, "5 eV": 6.9}, "colour_CIELAB": {"L*": 76, "a*": -5, "b*": 2, "C*": 5}, "sunlight_absorbed_by_an_opaque_piece_percent": 46, "daylight_through_a_10_nm_film_percent": 27, "width_of_hyperbolic_range_eV": 0.0, "absorption_of_a_small_sphere_in_water_um2_per_um3": {"400 to 700 nm": 19, "700 to 1350 nm": 6.2}, "mean_interband_ε2_from_800_to_2500_nm": 37}, "structure": {"cell": {"a": 4.071, "b": 4.027, "c": 10.883}, "sites": [["Y", "2a", 0, 0, 0], ["Y", "2b", 0.5, 0, 0.2854], ["Fe", "2a", 0, 0, 0.7037], ["Si", "2b", 0.5, 0, 0.5761]], "relaxed_in": "r²SCAN", "starting_structure": "a calculated one from the Alexandria database"}, "ground_state": {"method": "r²SCAN", "program": "dft", "energy_above_hull_meV_per_atom": 100, "magnetic_order": "ferromagnetic"}, "notes_on_the_results": {"notes": ["In this method it is a semimetal, whose few free carriers depend on how the Fermi level is smeared. Their plasma energy comes out about 1.3 eV (1.6 along a, 1.3 along b and 0.9 along c), which is too rough to count as a value, and the plasmon gets none either.", "Up to 8 eV, the mean ε₂ of the transitions between bands has a local peak of 48 at 0.8 eV. It is already over 1 at 0.3 eV, the lowest energy that is looked at, so no onset is given.", "At 633 nm, by axis, ε is −2.0 + 19i along a, 4.1 + 14i along b and 7.1 + 15i along c. Depending on the polarisation, it reflects 55% along a, 43% along b and 44% along c, a contrast of 12 points.", "The absorption of a small sphere of it in water has no strong, clear peak between 0.5 and 5 eV, but rises to 52 μm² per μm³ by 5 eV. The sphere's plasmon needs ε₁ near −3.5 and a small ε₂.", "From 1.27 eV to 2.46 eV, ε₁ is negative for one polarisation and positive for another, and that is the widest of several such stretches. But to count as hyperbolic it has to be larger in size than ε₂ in both, and no such range is 0.05 eV wide. Within that stretch it comes nearest at 2.31 eV, where ε is −3.3 + 18i along a, 2.9 + 16i along b and 1.0 + 19i along c."]}, "run_times": {"this_property": ["r²SCAN single point with independent-particle optics (4 atoms, 2,304 k-points, 64 bands, k·p interpolation between the k-points, spin-polarised): 1.7 min on 16 vCPUs (Intel Xeon)."]}}